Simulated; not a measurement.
{"formula": "La5Bi3", "space_group": "P6_3/mcm", "property": "a calculation that gave no result", "of": {"calculation": "the spins' linear response", "settings": {"transition": "Curie", "functional": "r2SCAN"}}, "method": {"name": "the spins' linear response, for the crystal as relaxed in r²SCAN+rVV10", "program": "dft"}, "caution": "The crystal's structure or ground state is in some doubt; see the notes after the results.", "structure": {"cell": {"a": 9.688, "c": 6.7}, "sites": [["La", "4d", "1/3", "2/3", 0], ["La", "6g", 0.2522, 0, 0.25], ["Bi", "6g", 0.6156, 0, 0.25]], "relaxed_in": "r²SCAN+rVV10", "starting_structure": "a calculated one from the Materials Project"}, "ground_state": {"method": "r²SCAN+rVV10", "program": "dft", "energy_above_hull_meV_per_atom": 12, "magnetic_order": "ferromagnetic", "kind_of_order_is_decided_in_this_method": false}, "notes_on_the_results": {"notes": ["The calculation in r²SCAN gave no ordering temperature. On the response's finer mesh some of its spins lose over half of their moment, which makes it another magnetic state, so there are no values.", "The remaining notes are on the crystal's structure and ground state.", "Learned potentials relaxed some other structures of this formula and put them higher, and DFT didn't calculate them, so one may still be lower.", "The magnetic order is undecided, since the lowest states are too close to rank with confidence. DFT often gives a metal weak moments that the real one lacks, so this one's may not be real."]}, "run_times": {"this_calculation": ["r²SCAN single point (16 atoms, 36 k-points, spin-polarised, light settings): 40 s on 4 vCPUs (AMD EPYC).", "r²SCAN single point with exchange couplings (16 atoms, 200 k-points, spin-polarised): 24 min on 16 vCPUs (AMD EPYC).", "Together these used 6.4 vCPU-hours."]}}